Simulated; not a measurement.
{"series": "Loss of Me from InMeₙ(NMe2)₃₋ₙ as a radical, in the gas", "what_changes": "the number of Me ligands, n", "about": "These values are gathered from the members' own records, and the series may have further members that aren't given here. A pair of members is compared in the methods that have both. The methods disagree on it if two put it in opposite orders, each by more than any stated margin, and it's otherwise too close to tell if one is within that margin. Signs are counted likewise. A percentage is null where the mean size is within the margin. Agreement between methods doesn't show that they're right.", "quantities": [{"quantity": "the reaction's enthalpy at 298 K, in kJ/mol", "methods_and_checks": ["Single points, in Gaussian bases, on PBE0-D3(BJ) structures, with shared vibrational and spin–orbit terms. CCSD(T) is in a triple-zeta basis, with MP2's correction to quadruple zeta. A member may never have been made. The check that follows covers only the members that are marked as within it. On 36 measured main-group bond enthalpies (nearly all to H, halogens or alkyls, and none of them to Ga or In), ωB97M-V is off by a mean of 10 kJ/mol (3.1%), and passes the marks that were set beforehand."], "members": [{"member": "InMe(NMe2)2", "note": "The DFT code warned of In(NMe2)2 in CCSD(T) (large singles), so that method's value is less sure.", "ωB97M-V": 270.1, "PBE0-D3(BJ)": 247.4, "r²SCAN-D4": 216.8, "ωB97M(2)": 269.4, "CCSD(T)": 261.9}, {"member": "InMe2(NMe2)", "ωB97M-V": 273.9, "PBE0-D3(BJ)": 259.6, "r²SCAN-D4": 240.7, "ωB97M(2)": 272.8, "CCSD(T)": 268.3}, {"member": "InMe3", "ωB97M-V": 269.9, "PBE0-D3(BJ)": 256.8, "r²SCAN-D4": 239.1, "ωB97M(2)": 270.3, "CCSD(T)": 265.6}], "agreement": {"margin": 4.0, "all methods": {"on_each_member's_sign": {"agree": 3, "disagree": 0}, "on_each_pair's_order": {"agree": 0, "disagree": 0, "too_close_to_tell": 3}}, "PBE0-D3(BJ) against ωB97M-V": {"on_each_member's_sign": {"agree": 3, "disagree": 0}, "on_each_pair's_order": {"agree": 0, "disagree": 0, "too_close_to_tell": 3}, "mean_difference": -16.7, "mean_absolute_difference_as_percent_of_the_mean_size": 6.2, "mean_absolute_difference_in_changes_between_members_as_percent_of_their_mean_size": null}, "r²SCAN-D4 against ωB97M-V": {"on_each_member's_sign": {"agree": 3, "disagree": 0}, "on_each_pair's_order": {"agree": 0, "disagree": 0, "too_close_to_tell": 3}, "mean_difference": -39.1, "mean_absolute_difference_as_percent_of_the_mean_size": 14.4, "mean_absolute_difference_in_changes_between_members_as_percent_of_their_mean_size": null}, "ωB97M(2) against ωB97M-V": {"on_each_member's_sign": {"agree": 3, "disagree": 0}, "on_each_pair's_order": {"agree": 0, "disagree": 0, "too_close_to_tell": 3}, "mean_difference": -0.467, "mean_absolute_difference_as_percent_of_the_mean_size": 0.3, "mean_absolute_difference_in_changes_between_members_as_percent_of_their_mean_size": null}, "CCSD(T) against ωB97M-V": {"on_each_member's_sign": {"agree": 3, "disagree": 0}, "on_each_pair's_order": {"agree": 0, "disagree": 0, "too_close_to_tell": 3}, "mean_difference": -6.03, "mean_absolute_difference_as_percent_of_the_mean_size": 2.2, "mean_absolute_difference_in_changes_between_members_as_percent_of_their_mean_size": null}}}, {"quantity": "the length of the bond that breaks, in Å", "methods_and_checks": ["Relaxed in PBE0-D3(BJ), in the DFT code. On 33 measured gas-phase bond lengths, PBE0-D3(BJ) is off by a mean of 0.009 Å (0.5%), and passes the marks that were set beforehand."], "members": [{"member": "InMe(NMe2)2", "PBE0-D3(BJ)": 2.141}, {"member": "InMe2(NMe2)", "PBE0-D3(BJ)": 2.149}, {"member": "InMe3", "PBE0-D3(BJ)": 2.166}]}]}